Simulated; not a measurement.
{"film": "amorphous In–Ga–Zn oxide (In:Ga:Zn = 4:2:3)", "defect": "one added F", "series": "Added F atoms in amorphous In–Ga–Zn oxide (In:Ga:Zn = 4:2:3), from site to site", "method": "Plane-wave PAW DFT in our DFT code, at the one k-point (¼, ¼, ¼) and at the film's own fixed lattice. r²SCAN found the structures, with the middle of a smooth cutoff at 330 eV in the searches and then at 540 eV. HSE06, DD-PBE0 and HISS are single points at those structures, at 510 eV. DD-PBE0 has 1/ε∞ = 0.267 of exact exchange, by the film's calculated ε∞, and HISS is a double range-separated hybrid. An even number of electrons was relaxed without spin, and then tested for a lower magnetic state in r²SCAN, but not in the hybrids. \"HSE06, relaxed\" is no single point, but has each structure converged again in HSE06. At each charge DFT relaxed starting structures about the site. Where a first round of those gave a form of the wanted sort, with an even number of electrons, a learned potential proposed more. The lowest form of that sort was taken, which needn't be the lowest in the cell. Where hops were searched, it then settled, step by step, into any lower minimum that it reaches with its charge kept, either over less than 0.2 eV or, if that minimum is no hop away, by a way no higher than its lowest hop. The film wasn't annealed about it. Only the ion F⁻ was searched, between the film's atoms or in the place of an O that it pushes out. The first starts lay within about 3.5 Å of the chosen O, and were followed wherever they relaxed to. A formation energy has the Fermi level at the same method's conduction edge, counts F from ½F₂ at rest, and has Kumagai and Oba's correction for a charge's images. The edges are from a 2×2×2 mesh through Γ. Electrons that spread over more than a quarter of the atoms are the band's, and give no value. Atoms' charges and spins, lengths and harmonic wavenumbers are r²SCAN's, the last with all but the defect's own atoms held. A free energy adds the ideal gases, those atoms' modes and an O₂'s spin states, less the chosen O's three modes for each O of the film that those atoms include or replace, and no other change in the film's vibrations or edges. To see whether the glass itself had relaxed, each of r²SCAN's forms was undone and relaxed, which can miss a gain. A form one hop away wasn't, and may include one. It's the end of a hop that was recorded, and others may end lower. In, Ga and Zn count as bonded to O, F or N within 2.65, 2.35 and 2.5 Å, and to Cl within 0.35 more. Two anions are bonded within 2.1 Å, or 2.3 with Cl. A metal's count of O leaves out an added O₂. Its bond to O is broken or made if it passes that length by 0.15 Å on both sides. Coordinates are in Å from the middle of the defect's anions, or from the O that has most of a lone hole, as are a form's distances to the chosen site and to other forms. The film's change leaves out any atom that is added or taken out, with its bonds.", "film's_making": "The film is modelled by 6 cubic, periodic and stoichiometric cells of 168 atoms, with no surface and no hydrogen of their own. A learned potential cooled each from a melt, at 10 K/ps from 1,900 to 700 K, at no pressure. 2 more of this film's cells were dropped for beginning to crystallise. r²SCAN relaxed the cells to zero pressure, though a cube keeps a shear stress of about 1 GPa, and aged them: it put a vacancy (neutral, and +2) or a proton at each O, or a hydride beside each metal atom, relaxed, undid that and relaxed again, and kept any form that was over 0.04 eV lower with no O–O or metal–metal bond. A wider search can still find lower ones. A sputtered or ALD film isn't made so, and its structure may differ.", "known_errors": "At 30 sites of ten such defects in three compositions, r²SCAN's search was repeated with up to twice the starts and other random shakes. Of their 55 forms, 51 kept their energy within 0.05 eV. The other four differed by 0.3 to 0.5 eV (20 to 35% of r²SCAN's mean gap), two each way, so a search can miss a lower form. In cells four times as large, relaxed again in r²SCAN at the lower cutoff and with no new search, 55 formation energies moved by 0.13 eV, and 39 levels by 0.12 (root mean squares; both about 9% of that gap). Those of charged added O, of two holes and of two trapped electrons moved by up to 0.5. At the same structures, 16 r²SCAN levels differed in VASP by 0.04 eV, and 47 formation energies by 0.08 (root mean squares; 3 and 6% of that gap).", "lab_check": "No energy or level of this defect in an amorphous film was compared with a measurement, so those and their trends with composition are unchecked. In crystals, the enthalpies of making ZnF₂ and GaF₃ from their metals' oxides and F₂, with O₂ given off, were compared with measured ones, at 298 K and with r²SCAN's harmonic modes. HSE06's were 2.5% off (0.05 eV for each F; a root mean square), within our bar of 0.2 eV, r²SCAN's and DD-PBE0's 3%, and HISS's 6%. HSE06's gap of amorphous InGaZnO₄ is 21% under measured ones, and DD-PBE0's and HISS's are 8 to 9% over.", "cell": {"atoms": "In32 Ga16 Zn24 O96", "side_Å": 12.93, "film's_density_g/cm³": 6.04}, "site": "cell 2, site 107, an O that was chosen at random, apart from its cell's others", "cell's_gap_eV": {"r²SCAN": 1.25, "HSE06": 2.36, "DD-PBE0": 3.23, "HISS": 3.31, "HSE06, relaxed": 2.39}, "calculated_static_permittivity_in_the_correction": 13.1, "charges": [{"charge": "−1", "starting_structures": "45", "it_is": "a fluoride ion", "its_anions": [{"atom": "F", "its_metals_(and_how_many_O_each_has)": "In at 2.25 Å (5 O), In at 2.31 Å (5 O), In at 2.47 Å (5 O)", "Bader_charge_e": -0.81}], "from_the_chosen_site_Å": 2.6, "film's_change": {"furthest_move": "O by 0.67 Å", "move_over_0.5_Å": "1 O", "bonds_made": "1 Ga–O"}, "atoms_within_3.5_Å_xyz": "F 0.00 0.00 0.00; In -0.05 -2.25 0.16; In 0.96 1.82 -1.05; In -1.54 -0.39 -1.88; O 1.60 1.75 1.05; O -2.16 -1.46 -0.09; O 2.20 -1.47 0.39; Ga 2.32 0.08 1.45; O 0.02 0.87 -2.60; O -0.17 -2.00 -1.94; O -0.85 2.73 -0.02; Zn -0.14 2.50 1.70; O 2.94 1.03 -1.31; O -0.12 -2.51 2.28; O -2.42 0.12 2.41; O 1.59 -0.40 3.07", "its_own_atoms'_wavenumbers_cm⁻¹": [338, 224, 216], "formation_energy_eV": {"r²SCAN": -3.22, "HSE06": -3.15, "DD-PBE0": -3.54, "HISS": -3.75, "HSE06, relaxed": -3.17}, "of_which_the_images'_correction_in_r²SCAN_eV": 0.1, "to_add_for_a_free_energy_eV": {"against": "1 bar of F₂", "100 °C": 0.32, "250 °C": 0.44}}], "note_on_the_runs": "A run of rough relaxations has up to four, with the time of all and the steps of the longest.", "run_times": ["rough r²SCAN relaxations of a search, in our DFT code, 13 runs (168 to 169 atoms): 237 to 1,892 s each on 4 vCPUs (AMD EPYC, Intel Xeon).", "relaxations with a learned potential, and not DFT (169 atoms): 7 s on one shared H100.", "r²SCAN relaxation and single point, in our DFT code, 2 runs (168 to 169 atoms): 173 to 190 s each on 8 vCPUs (AMD EPYC).", "single points in HSE06, DD-PBE0, HISS, with the search for lower states, in our DFT code (169 atoms): 51 s on one H100.", "HSE06 relaxation and single point, in our DFT code (169 atoms): 28 s on one H100.", "r²SCAN force constants by finite differences, in our DFT code, 2 runs (168 to 169 atoms): 185 to 247 s each on 8 vCPUs (AMD EPYC).", "the molecule F₂ in each method, with its modes, in our DFT code (2 atoms): 270 s on 8 vCPUs (AMD EPYC).", "rough r²SCAN relaxations of a search, in our DFT code (168 atoms): 41 s on 8 vCPUs (AMD EPYC).", "single points in HSE06, DD-PBE0, HISS, with the search for lower states, in our DFT code (168 atoms): 38 s on one H200.", "HSE06 relaxation and single point, in our DFT code (168 atoms): 31 s on one H200.", "single points in r²SCAN, HSE06, DD-PBE0, HISS, with the search for lower states, in our DFT code (168 atoms): 125 s on one H200.", "single points in HSE06, with the search for lower states, in our DFT code (168 atoms): 36 s on one H200."]}